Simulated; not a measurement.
{"formula": "Li4ZrNbTe2O12", "space_group": "P1", "property": "orbital make-up of the electronic states", "method": {"name": "r²SCAN, with Löwdin's projections of the states", "program": "our DFT code", "known_error": "In our tests on 61 crystals, our DFT code and VASP agreed within 0.05 eV on a centre and 1 point on a share nine times in ten, but another choice of orbitals often changes a share by 10 to 60% of itself, and typically moves a centre by 0.1 eV, or by 0.3 for an early metal's d and 0.7 for a metal's p."}, "notes": ["Our DFT code projects the states on free atoms' orbitals, made orthogonal by Löwdin's method, and our own script averages over energy, so counts and shares are approximate.", "A shell's centre is the mean energy of the middle 80% of its filled states, over all its element's atoms, and its marks are the means around their 10% and 90% points. Its count includes its share of the bonds, so a formally empty shell has one too.", "What a shell has below the lowest energy that is counted, as in the 2s bands of N, O and F, is left out, so its count can be short.", "Energies are from the Fermi level, and states are counted down to −12 eV, or −17 for Te 5s. A shell may have gaps between its marks, so its centre is a mean and needn't be a level. Weight in a distant band can pull a mark far out, and the centre too.", "Densities of states are of both spins, and are converged to about 5%, except beside narrow peaks and in dips. Those at the Fermi level are averaged over about 0.1 eV, so beside a steep edge they take in its tail.", "The rest of the states lies in shells that aren't named, such as most elements' outer s, or in no orbital, as between the atoms. Most metals' empty p shells aren't projected on, so their neighbours' counts and shares take in part of that weight.", "These states are calculated without spin–orbit coupling, which would split Te 5p."], "caution": "The crystal's structure or ground state is in some doubt; see the notes after the results.", "values": {"filled_shells": {"Zr 4d": {"electrons_per_atom": 1.7, "centre_eV": -5.8, "lower_mark_eV": -8.2, "upper_mark_eV": -3.6}, "Nb 4d": {"electrons_per_atom": 2.5, "centre_eV": -6.06, "lower_mark_eV": -8.3, "upper_mark_eV": -2.6}, "Te 5s": {"electrons_per_atom": 0.9, "centre_eV": -11.21, "lower_mark_eV": -12.3, "upper_mark_eV": -1.5}, "Te 5p": {"electrons_per_atom": 1.3, "centre_eV": -8.0, "lower_mark_eV": -8.6, "upper_mark_eV": -6.3}, "O 2p": {"electrons_per_atom": 4.9, "centre_eV": -4.88, "lower_mark_eV": -7.7, "upper_mark_eV": -3.3}}, "states_at_the_fermi_level_per_eV_per_atom": 0.12, "mean_states_per_eV_per_atom_in_ranges_from_the_fermi_level": {"−1.5 to 0 eV": 0.033, "−0.3 to 0 eV": 0.11, "0 to 0.3 eV": 0.12, "0 to 1.5 eV": 0.13}, "shares_at_the_fermi_level_percent": {"O 2p": 41, "Te 5s": 25, "Nb 4d": 19, "Zr 4d": 5, "Te 5p": 1, "the rest": 8}, "states_at_the_fermi_level_per_eV_per_atom_of_its_element": {"Zr 4d": 0.13, "Nb 4d": 0.45, "Te 5s": 0.3, "Te 5p": 0.016, "O 2p": 0.083}}, "structure": {"cell": {"a": 5.169, "b": 5.514, "c": 7.547, "alpha": 84.92, "beta": 89.97, "gamma": 89.97}, "sites": [["Li", "1a", 0, 0, 0], ["Li", "1a", 0.0028, -0.0168, 0.4913], ["Li", "1a", 0.4966, 0.4826, -0.0101], ["Li", "1a", 0.5031, 0.5048, 0.5007], ["Zr", "1a", 0, 0.5561, 0.2776], ["Nb", "1a", 0.5011, 0.0558, 0.7766], ["Te", "1a", 0.0025, 0.5581, 0.7804], ["Te", "1a", 0.4991, 0.0643, 0.2803], ["O", "1a", 0.1351, 0.5864, 0.0252], ["O", "1a", 0.183, 0.9005, 0.723], ["O", "1a", 0.206, 0.2453, 0.3576], ["O", "1a", 0.3183, 0.7725, 0.356], ["O", "1a", 0.329, 0.3919, 0.7272], ["O", "1a", 0.371, 0.0828, 0.0392], ["O", "1a", 0.6305, 0.0783, 0.5279], ["O", "1a", 0.6628, 0.3756, 0.2242], ["O", "1a", 0.6855, 0.7622, 0.855], ["O", "1a", 0.8094, 0.9012, 0.2253], ["O", "1a", 0.8089, 0.2585, 0.855], ["O", "1a", 0.8688, 0.5856, 0.5361]], "relaxed_in": "r²SCAN", "starting_structure": "a calculated one from the Materials Project"}, "ground_state": {"method": "r²SCAN", "program": "our DFT code", "energy_above_hull_meV_per_atom": 61, "magnetic_order": "none"}, "notes_on_the_results": {"notes": ["Within 1.5 eV of the Fermi level the density of states, per eV and atom and averaged over about 0.1 eV, is highest (0.39) at the upper end of that range. Unaveraged, it is under 0.002, as in a gap or a very light band, from about −3.08 to −0.78 eV.", "The remaining notes are on the crystal's structure and ground state.", "The ground state's Fermi level lies about 0.8 eV above a gap of about 2.3 eV, with 1 electron between them for every 20 atoms.", "By the formula's charges, its Te has a partly filled s shell, so in the real crystal those ions may split into two valences and open a gap. In our tests BaBiO₃, SrBiO₃ and BiO₂ were metals with one Bi site, but had gaps in lower forms with two."]}, "run_times": {"this_property": ["Our DFT code, r²SCAN single point with density of states (20 atoms, 245 k-points, 1,404-point k-mesh for the density of states): 5.1 min on 16 vCPUs (Intel Xeon)."]}}